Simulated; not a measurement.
{"guest": "Pd", "face": "Ir(111)", "about": "Pd in place of Ir, from the face inwards. That bears on whether it gathers at the face of a growing film of Ir, or is buried in it. The face was cut from the crystal with a = 3.86 Å.", "method": "Plane-wave PAW DFT in VASP 6.6.1, with its usual datasets at 450 eV. rev-vdW-DF2 made the structures, from the proposals of the learned potential PET-MAD. RPBE, BEEF-vdW and r²SCAN+rVV10 are single points on those, with all lengths scaled to each one's own lattice. The face is an ideal one, in a small cell with no other defect, and energies are electronic unless they say otherwise. The slab is Ir54, 11.1 Å thick with its lowest 18 atoms held, in a cell of 0.58 nm² by 24.6 Å. Its k-mesh is 3×3 for structures and 4×4 shifted for energies, which are extrapolated from a Gaussian smearing of 0.2 eV, and have a dipole correction. The slab's runs have no spin, and each state was tested for a magnet from one start in rev-vdW-DF2. Against rev-vdW-DF2's, lengths are +0.7% in RPBE, +0.6% in BEEF-vdW, -0.4% in r²SCAN+rVV10. The guest is counted from solid Pd, and the atom that it replaces from solid Ir.", "search": "One Ir atom was replaced in each of 3 of its planes. At each site, PET-MAD relaxed 32 starts up to 1.5 Å off the site, and DFT the lowest one or two that stayed within 2.4 Å of it and left the other atoms on theirs. Any structure in which whole planes of the film had slid was set aside, even if lower, since these values are for the unfaulted film. The guest may be lower between the atoms, on top of the face, or where a neighbour has filled the site, none of which is sought here, and nor is any barrier.", "known_errors": ["Our check against measurements, mostly quoted ones, had only lone atoms in pure metals, with no halogen and only two on a lattice site. It added the interstitials' zero-point energies. For the deepest H's energy against the enthalpy of solution in the bulk, in 14 cases (H), rev-vdW-DF2 was off by a mean 0.11 eV (24% of their mean size), and by 21% in the changes between them, which met our mark. The first figure is 42% in RPBE, 52% in BEEF-vdW and 23% in r²SCAN+rVV10. For the face's state against the deepest, beside the enthalpy of segregation, in 15 cases (C, S, Si and H), rev-vdW-DF2 was off by a mean 0.29 eV (23% of their mean size), and by 56% in the changes between them, which missed our mark. The first figure is 25% in RPBE, 25% in BEEF-vdW and 30% in r²SCAN+rVV10. Those on a lattice site were off by 0.70 eV (50%) and 0.75 eV (79%), against measurements that we had marked beforehand as weak.", "In random samples, the differences between a case's states and tops moved by a mean 0.01 eV (1% of their mean size) and at most 0.10 eV, in 174 cases, with two more k-points each way in rev-vdW-DF2. Lone atoms' formation energies then moved by a mean 0.01 eV (1% of their mean size) and at most 0.14 eV, in 171 cases. The Bader charges' grid wasn't tested.", "Our DFT code, a second code with its own datasets, differed on the energies between states and tops by a mean 0.02 eV (1% of their mean size) and at most 0.14 eV, in 122 cases, and in r²SCAN+rVV10 by a mean 0.02 eV (1% of their mean size) and at most 0.15 eV, in 122 cases. It didn't repeat the formation energies.", "On lattice sites, a larger slab moved those differences in rev-vdW-DF2 by a mean 0.11 eV (13% of their mean size) and at most 0.53 eV, in 18 cases, and the formation energies by a mean 0.09 eV (5% of their mean size) and at most 0.59 eV, in 20 cases.", "Between the atoms, a larger slab moved those differences in rev-vdW-DF2 by a mean 0.08 eV (4% of their mean size) and at most 0.37 eV, in 9 cases, and the formation energies by a mean 0.05 eV (4% of their mean size) and at most 0.20 eV, in 9 cases.", "With three times the starts, on the same potential, 1 of 119 states and 1 of 15 tops were new or over 0.05 eV lower."], "sites": [{"site_under_the_outermost_atoms_Å": 0.0, "the_guest_lies": "in the site", "formation_energy_eV": {"rev-vdW-DF2": -0.19, "RPBE": -0.16, "BEEF-vdW": -0.16, "r²SCAN+rVV10": -0.15, "range": "0.04 eV, 24% of their mean size", "signs": "agree"}, "energy_over_that_at_4.4_Å_eV": {"rev-vdW-DF2": -0.58, "RPBE": -0.6, "BEEF-vdW": -0.63, "r²SCAN+rVV10": -0.58, "range": "0.05 eV, 8% of their mean size", "signs": "agree"}, "in_rev-vdW-DF2": {"move_off_the_site_Å": 0.14, "height_over_the_clean_face's_outermost_atoms_Å": 0.14, "nearest_neighbours_Å": {"Ir": [2.77, 2.77, 2.77, 2.77, 2.77, 2.77, 2.8, 2.8, 2.8]}, "bader_charge_e": -0.02, "largest_move_of_a_film_atom_Å": 0.04, "it_and_its_neighbours_Å": "Pd 0.00 0.00 0.14; Ir -1.39 -2.39 -0.01; Ir 1.38 2.40 -0.01; Ir 2.77 0.00 -0.01; Ir 1.39 -2.40 -0.01; Ir -2.77 0.00 -0.01; Ir -1.38 2.40 -0.01; Ir 1.36 0.78 -2.18; Ir -1.36 0.78 -2.18; Ir 0.00 -1.57 -2.18"}}, {"site_under_the_outermost_atoms_Å": 2.2, "the_guest_lies": "in the site", "formation_energy_eV": {"rev-vdW-DF2": 0.38, "RPBE": 0.41, "BEEF-vdW": 0.45, "r²SCAN+rVV10": 0.41, "range": "0.07 eV, 17% of their mean size", "signs": "agree"}, "energy_over_that_at_4.4_Å_eV": {"rev-vdW-DF2": -0.01, "RPBE": -0.03, "BEEF-vdW": -0.03, "r²SCAN+rVV10": -0.02, "range": "0.02 eV, of values near zero", "signs": "too near zero to tell"}, "in_rev-vdW-DF2": {"move_off_the_site_Å": 0.01, "height_over_the_clean_face's_outermost_atoms_Å": -2.19, "nearest_neighbours_Å": {"Ir": [2.73, 2.73, 2.73, 2.74, 2.74, 2.74, 2.75, 2.75, 2.75, 2.75, 2.75, 2.75]}, "bader_charge_e": 0.05, "largest_move_of_a_film_atom_Å": 0.05, "it_and_its_neighbours_Å": "Pd 0.00 0.00 -2.19; Ir 1.38 0.80 -4.41; Ir -1.38 0.80 -4.41; Ir 0.00 -1.59 -4.41; Ir 1.41 -0.81 0.02; Ir -1.41 -0.81 0.02; Ir 0.00 1.63 0.02; Ir 2.75 0.00 -2.18; Ir 1.37 2.38 -2.18; Ir 1.37 -2.38 -2.18; Ir -1.37 -2.38 -2.18; Ir -1.37 2.38 -2.18; Ir -2.75 0.00 -2.18"}}, {"site_under_the_outermost_atoms_Å": 4.4, "the_guest_lies": "in the site", "formation_energy_eV": {"rev-vdW-DF2": 0.39, "RPBE": 0.44, "BEEF-vdW": 0.48, "r²SCAN+rVV10": 0.43, "range": "0.09 eV, 21% of their mean size", "signs": "agree"}, "in_rev-vdW-DF2": {"move_off_the_site_Å": 0.01, "height_over_the_clean_face's_outermost_atoms_Å": -4.4, "nearest_neighbours_Å": {"Ir": [2.75, 2.75, 2.75, 2.75, 2.75, 2.75, 2.75, 2.75, 2.75, 2.75, 2.75, 2.75]}, "bader_charge_e": 0.01, "largest_move_of_a_film_atom_Å": 0.02, "it_and_its_neighbours_Å": "Pd 0.00 0.00 -4.40; Ir 1.37 0.79 -6.65; Ir -1.37 0.79 -6.65; Ir 0.00 -1.59 -6.65; Ir -1.37 -0.79 -2.16; Ir 0.00 1.58 -2.16; Ir 1.37 -0.79 -2.16; Ir -1.38 -2.38 -4.40; Ir 1.38 -2.38 -4.40; Ir 2.75 0.00 -4.40; Ir -1.38 2.38 -4.40; Ir -2.75 0.00 -4.40; Ir 1.38 2.38 -4.40"}}], "run_times": ["rev-vdW-DF2 single points on a crystal at several volumes in VASP, 2 runs (1 atoms): 359 to 374 s each on 16 vCPUs (AMD EPYC).", "RPBE single points on a crystal at several volumes in VASP, 2 runs (1 atoms): 25 to 35 s each on 16 vCPUs (AMD EPYC).", "BEEF-vdW single points on a crystal at several volumes in VASP, 2 runs (1 atoms): 225 to 226 s each on 16 vCPUs (Intel Xeon).", "r²SCAN+rVV10 single points on a crystal at several volumes in VASP, 2 runs (1 atoms): 80 to 84 s each on 16 vCPUs (AMD EPYC).", "a search with the learned potential PET-MAD, 4 runs (54 atoms): 43 to 52 s each on 16 vCPUs (AMD EPYC, Intel Xeon).", "rev-vdW-DF2 relaxation of a slab in VASP, with the learned potential PET-MAD choosing the steps, 5 runs (54 atoms): 612 to 1,316 s each on 16 vCPUs (AMD EPYC, Intel Xeon).", "rev-vdW-DF2 single point on a slab in VASP, with Bader's charges by critic2, 4 runs (54 atoms): 312 to 557 s each on 16 vCPUs (AMD EPYC, Intel Xeon).", "RPBE, BEEF-vdW and r²SCAN+rVV10 single points on a slab in VASP, 4 runs (54 atoms): 1,886 to 2,366 s each on 16 vCPUs (AMD EPYC, Intel Xeon).", "rev-vdW-DF2 test for spin in VASP, 4 runs (54 atoms): 1,408 to 2,296 s each on 16 vCPUs (AMD EPYC, Intel Xeon)."]}